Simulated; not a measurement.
{"formula": "Sc3VO", "space_group": "P4/mmm", "property": "orbital make-up of the electronic states", "method": {"name": "r²SCAN, with Löwdin's projections of the states", "program": "our DFT code", "known_error": "In our tests on 61 crystals, our DFT code and VASP agreed within 0.05 eV on a centre and 1 point on a share nine times in ten, but another choice of orbitals often changes a share by 10 to 60% of itself, and typically moves a centre by 0.1 eV, or by 0.3 for an early metal's d and 0.7 for a metal's p."}, "notes": ["Our DFT code projects the states on free atoms' orbitals, made orthogonal by Löwdin's method, and our own script averages over energy, so counts and shares are approximate.", "A shell's centre is the mean energy of the middle 80% of its filled states, over all its element's atoms, and its marks are the means around their 10% and 90% points. Its count includes its share of the bonds, so a formally empty shell has one too.", "What a shell has below the lowest energy that is counted, as in the 2s bands of N, O and F, is left out, so its count can be short.", "Energies are from the Fermi level, and states are counted down to −12 eV. A shell may have gaps between its marks, so its centre is a mean and needn't be a level. Weight in a distant band can pull a mark far out, and the centre too.", "Densities of states are of both spins, and are converged to about 5%, except beside narrow peaks and in dips. Those at the Fermi level are averaged over about 0.1 eV, so beside a steep edge they take in its tail.", "The rest of the states lies in shells that aren't named, such as most elements' outer s, or in no orbital, as between the atoms. Most metals' empty p shells aren't projected on, so their neighbours' counts and shares take in part of that weight.", "The d shell of Sc is wide enough to take in part of the neighbours' states, so its weight in the filled states and at the Fermi level can be too high.", "The remaining notes are on the crystal's structure and ground state.", "r²SCAN can give a metal moments that are too large, or that the real one lacks, and can choose the wrong order."], "caution": "The crystal's structure or ground state is in some doubt; see the notes after the results.", "structure": {"cell": {"a": 4.579, "c": 4.189}, "sites": [["Sc", "1a", 0, 0, 0], ["Sc", "2e", 0, 0.5, 0.5], ["V", "1c", 0.5, 0.5, 0], ["O", "1b", 0, 0, 0.5]], "relaxed_in": "r²SCAN", "starting_structure": "a calculated one from the Alexandria database"}, "values": {"filled_shells": {"Sc 3d": {"electrons_per_atom": 1.8, "centre_eV": -1.64, "lower_mark_eV": -6.0, "upper_mark_eV": -0.3}, "V 3d": {"electrons_per_atom": 3.8, "centre_eV": -1.31, "lower_mark_eV": -1.9, "upper_mark_eV": -0.5}, "O 2p": {"electrons_per_atom": 5.0, "centre_eV": -6.75, "lower_mark_eV": -7.4, "upper_mark_eV": -5.9}}, "states_at_the_fermi_level_per_eV_per_atom": 0.5, "mean_states_per_eV_per_atom_in_ranges_from_the_fermi_level": {"−1.5 to 0 eV": 0.87, "−0.3 to 0 eV": 0.56, "0 to 0.3 eV": 0.78, "0 to 1.5 eV": 0.96}, "shares_at_the_fermi_level_percent": {"Sc 3d": 74, "V 3d": 13, "the rest": 13}, "states_at_the_fermi_level_per_eV_per_atom_of_its_element": {"Sc 3d": 0.62, "V 3d": 0.33, "O 2p": 0.011}}, "ground_state": {"method": "r²SCAN", "program": "our DFT code", "energy_above_hull_meV_per_atom": 66, "magnetic_order": "antiferromagnetic"}, "notes_on_the_results": {"notes": ["Within 1.5 eV of the Fermi level the density of states, per eV and atom and averaged over about 0.1 eV, is highest (1.93) at the lower end of that range. Within 1.5 eV of the Fermi level it is lowest (0.50) at the Fermi level.", "The remaining notes are on the crystal's structure and ground state.", "The crystal's relaxation began in space group Pm-3m with 5 atoms in the primitive cell, and didn't keep that symmetry.", "Against the structure on which the magnetic orders were first compared, the lowest one's relaxation strains the crystal by up to 5.3%."]}, "run_times": {"this_property": ["Our DFT code, r²SCAN single point with density of states (10 atoms, 320 k-points, 1,568-point k-mesh for the density of states, spin-polarised): 17 s on 16 vCPUs (AMD EPYC)."]}}